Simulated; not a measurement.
{"formula": "HoVO4", "space_group": "I4_1/amd", "property": "Bader charges", "method": {"name": "r²SCAN, with Bader's analysis of the density", "program": "our DFT code", "known_error": "In our tests on ten compounds of lanthanides with 4f in the core, our DFT code's charge on the lanthanide was 0.03 to 0.08 e higher than VASP's, and no other element's differed by more."}, "notes": ["A Bader charge is not an oxidation state: in a salt it's usually smaller, and in an alloy it also counts how the atoms share the space.", "Our own script averages the atoms' charges, and gives any maximum of the density on a bond between two like atoms of a non-metal or metalloid to those atoms.", "The remaining notes are on the crystal's structure and ground state.", "Ho is calculated as trivalent, with its 4f electrons held in the core, so their moment and levels are left out. Its PAW file is pslibrary's, regenerated with an added f projector that was set by agreement with VASP.", "The gap in r²SCAN is usually too narrow, but the 4f levels that are left out, above all Pr's and Tb's, can really lie inside a wide gap, and make the real one narrower still."], "caution": "The crystal's structure or ground state is in some doubt; see the notes after the results.", "structure": {"origin_choice": 2, "cell": {"a": 7.09, "c": 6.25}, "sites": [["Ho", "4a", 0, 0.75, 0.125], ["V", "4b", 0, 0.25, 0.375], ["O", "16h", 0, 0.0653, 0.2001]], "relaxed_in": "r²SCAN", "starting_structure": "a measured one from the Crystallography Open Database"}, "values": {"mean_charges_e": {"Ho": 2.28, "V": 2.27, "O": -1.14}, "mean_basin_volumes_Å3": {"Ho": 12.5, "V": 7.4, "O": 14.7}}, "ground_state": {"method": "r²SCAN", "program": "our DFT code", "energy_above_hull_meV_per_atom": 0, "magnetic_order_without_4f_moments": "none"}, "notes_on_the_results": {"notes": ["The remaining notes are on the crystal's structure and ground state.", "Only estimates put some other structures of this formula higher, so one may still be lower. They rest partly on a stored DFT result in our DFT code's r²SCAN+rVV10, shifted by a fit to the scale of our DFT code's r²SCAN, and partly on structures that a learned potential relaxed, and DFT didn't."]}, "run_times": {"this_property": ["Our DFT code, r²SCAN single point with Bader charges (12 atoms, 256 k-points): 10 s on 4 vCPUs (AMD EPYC)."]}}